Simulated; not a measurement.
{"formula": "Sc4C3", "space_group": "I-43d", "property": "doping limits", "method": {"name": "r²SCAN supercells of the charged native defects, at one k-point, corrected for their size, and set against HSE06's band edges", "program": "VASP 6.6.1, with our DFT code for the band edges and the permittivity, and pydefect 0.10.1 for the correction", "known_error": "Where two crystals' limits differed by 0.75 eV or more, the one with the lower value had reached the higher measured carrier density in 26 of 26 p-type pairs, mostly against three oxides, and 36 of 47 n-type ones, and in wide gaps the limits can be too hopeful by 0.7 eV or more."}, "notes": ["The limits are from vacancies of Sc and C; interstitial Sc and C; the antisites C on Sc and Sc on C. Net charges are in brackets, with any spin. With its electrons paired, each is taken at its usual charges, or, if it has none, at growing charges of both signs, up to one that is too great for it, and beyond 4 only as far as its ions' full charges lead. Unpaired electrons are tried where one of those states has a level for them. A listed state needn't be the defect's stable one anywhere in the gap, and at a high charge may include carriers that the host traps beside it. The supercell has 56 atoms, and its images lie 10.2 Å apart. There, at one mean-value k-point, away from Γ, VASP relaxed 76 defect structures with PBEsol, and then, with r²SCAN, each defect's best at each charge that it held. A relaxation stops, often at its first step in the second functional, once it is predicted to gain under 4 meV more in the first or 8 meV in the second, and that gain is counted. One that runs out of steps may have up to 50 meV left. The size correction (after Kumagai and Oba) uses a static permittivity of 52.", "A limit is the Fermi level at which the first of these native defects costs nothing, and says nothing of whether a dopant dissolves or is shallow.", "The remaining notes are on the crystal's structure and ground state.", "In an intermetallic compound, boride, carbide or silicide of a transition metal, the gap in r²SCAN can be too wide as well as too narrow."], "structure": {"cell": {"a": 7.203}, "sites": [["Sc", "16c", 0.0491, 0.0491, 0.0491], ["C", "12a", 0.375, 0, 0.25]], "relaxed_in": "r²SCAN", "starting_structure": "a calculated one from the Materials Project"}, "values": {"host_band_gap_eV": 1.01, "p_type_limit_above_valence_band_eV": -0.53, "n_type_limit_below_conduction_band_eV": -0.29, "growth_for_these_limits": "the best for each doping"}, "ground_state": {"method": "r²SCAN", "program": "our DFT code", "energy_above_hull_meV_per_atom": 0, "magnetic_order": "none"}, "notes_on_the_results": {"notes": ["Aligned by the mean electrostatic potential, HSE06's valence-band top lies 0.16 eV below r²SCAN's, and its conduction-band bottom 0.27 eV above r²SCAN's, whose gap is 0.58 eV with the supercell's settings. The chemical potentials are bounded by the crystal's competing phases, calculated in our DFT code with r²SCAN at 0 K. Any lower form of its own formula is ignored.", "p-type limit: −0.53 eV, counted from the valence-band top into the gap, and so inside the band. Only with the Fermi level there would the C vacancy (2+) cost nothing. This is in the growth that favours p-type doping most, with chemical potentials, counted from the elements at 0 K, of −0.90 eV for Sc and −0.30 eV for C, in equilibrium with solid Sc₁₅C₁₉ from the Materials Project.", "In that growth, with the Fermi level at the valence-band top, the formation energies, in the order in which the donors would pin it, are 1.07 eV for the C vacancy (2+), 1.68 eV for the C vacancy (3+, spin 1/2), 2.59 eV for the C vacancy (4+), 2.78 eV for interstitial C (4+), 2.68 eV for interstitial C (3+, spin 1/2), 2.12 eV for interstitial C (2+), 8.71 eV for Sc on C (7+), 7.62 eV for Sc on C (6+, spin 1/2), 7.06 eV for Sc on C (5+), 6.91 eV for Sc on C (4+, spin 1/2), 1.81 eV for the C vacancy (+, spin 1/2), 1.85 eV for interstitial C (+, spin 1/2), 5.85 eV for interstitial Sc (3+), 7.01 eV for Sc on C (3+, spin 1), 2.85 eV for C on Sc (+), 6.52 eV for interstitial Sc (2+, spin 1/2), 7.27 eV for Sc on C (2+, spin 3/2) and 7.55 eV for Sc on C (+, spin 1). Where a defect costs more at a greater charge, by these energies it never takes that charge with the Fermi level in the gap. Around the C vacancy (2+), its 4 nearest Sc (at first 2.25 Å away) move about 0.1 Å outwards.", "n-type limit: −0.29 eV, counted from the conduction-band bottom into the gap, and so inside the band. Only with the Fermi level there would interstitial C (2−) cost nothing. By HSE06's edges that is too near the edge to tell whether n-type doping is hindered. This is in the growth that favours n-type doping most, with chemical potentials, counted from the elements at 0 K, of −0.36 eV for Sc and −1.01 eV for C, in equilibrium with solid Sc₂C (structure by analogy). The limit depends on how stable solid Sc₂C really is, for which only a predicted structure was used.", "In that growth, with the Fermi level at the conduction-band bottom, the formation energies, in the order in which the acceptors would pin it, are 0.59 eV for interstitial C (2−), 1.65 eV for the Sc vacancy (3−), 3.13 eV for C on Sc (5−), 2.75 eV for C on Sc (4−, spin 1/2), 4.16 eV for C on Sc (3−), 1.45 eV for interstitial C (−, spin 1/2), 4.05 eV for C on Sc (2−, spin 1/2), 7.09 eV for Sc on C (3−), 6.65 eV for Sc on C (2−, spin 1/2), 3.97 eV for C on Sc (−) and 6.97 eV for Sc on C (−). Where a defect costs more at a greater charge, by these energies it never takes that charge with the Fermi level in the gap. Interstitial C (2−) has 1 C at 1.43 Å.", "C on Sc (3+) and C on Sc (2+) are left out, since each doesn't hold that charge here, and takes electrons from the valence band or from distant atoms. The C vacancy (4−), the C vacancy (2−), the C vacancy (3−), the C vacancy (−), interstitial C (4−), interstitial C (3−), C on Sc (7−) and C on Sc (6−) are left out, since each doesn't hold that charge here, and gives electrons to the conduction band or to distant atoms. Whether a defect holds a charge was tested only in PBEsol or r²SCAN, so a state that is left out might be held with the Fermi level between r²SCAN's band edge and HSE06's. Both limits lie beyond r²SCAN's own band edges, so such a state could pin the Fermi level sooner. A hole or an electron in a wide orbital that is made of a band's own states is taken to move with that band's edge from r²SCAN to HSE06. The formation energies above include that change, which is 0.32 eV for the C vacancy (4+), 0.16 eV for the C vacancy (3+, spin 1/2), 0.27 eV for the C vacancy (+, spin 1/2), 0.32 eV for interstitial C (2+), 0.16 eV for interstitial C (+, spin 1/2), 0.27 eV for interstitial Sc (2+, spin 1/2), 0.54 eV for C on Sc (5−), 0.27 eV for C on Sc (2−, spin 1/2), 0.54 eV for Sc on C (−), 1.08 eV for Sc on C (3−) and 0.54 eV for Sc on C (2−, spin 1/2)."]}, "run_times": {"this_property": ["Our DFT code, r²SCAN single point (14 atoms, 4×4×4 k-mesh): 8 s on 4 vCPUs (AMD EPYC).", "Our DFT code, HSE06 single point with band energies (14 atoms, 5×5×5 k-mesh, bands at 2 k-points): 63 s on 16 vCPUs (AMD EPYC).", "Our DFT code, r²SCAN single point with band energies (14 atoms, 5×5×5 k-mesh, bands at 4 k-points): 8 s on 4 vCPUs (AMD EPYC).", "Our DFT code, r²SCAN DFPT Γ-point phonons, permittivity and Born charges with their ground state (14 atoms, 6×6×6 k-mesh, 10×10×10 k-mesh for the density and further k-points of its own for the field's response): 57 s on 16 vCPUs (AMD EPYC).", "pydefect, finite-size charge corrections, 109 runs: 2 to 3 s each on 4 vCPUs, summing to 3.9 min.", "Its runs, timed or not, include those on the perfect crystal, and any on an element, but not those behind its hull of competing phases."]}}